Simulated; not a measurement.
{"material": "amorphous W₇₂B₂₈", "family": "amorphous metals", "design": {"base": "W", "second": "B", "second_percent": 28, "third": null, "third_percent": 0, "fourth": null, "fourth_percent": 0}, "nominal_atomic_percent": {"B": 28.0, "W": 72.0}, "method": "The learned potential PET-MAD-S 1.6 cooled 6 melts of about 100 atoms (starting temperature 4500 K) at 120 K/ps, with its pressure corrected to DFT's, to 45% of their starting temperature, and then to 300 K in a few ps. r²SCAN then relaxed each glass's atoms and volume at 0 K. So fast a quench leaves more disorder than a real glass has, and the composition may really crystallise or unmix. VASP then calculated the cells in r²SCAN at one k-point, without spin. A cell counts as relaxed if no force is over 0.15 eV/Å. For the moduli, our DFT code relaxed the atoms of each cell further, to a tolerance of 0.01 eV/Å, in r²SCAN at one k-point, at VASP's volume and with spin treated as in VASP. In the cells that gave moduli, no atom moved by more than 0.06 Å. Our DFT code then relaxed the atoms again under each of six strains, at ±1%. A cell gives no moduli if an atom then moves by over 0.15 Å. The cells that stay elastic may be stiffer than the others. A standard error from two or three cells can be far too small. One k-point is coarse for a metal, so a finer mesh could move the moduli either way. The moduli are Voigt's averages, an upper bound. Neighbours are counted within the mean of their solid-angle shells (but within 0.4 Å of the sum of their covalent radii for a pair of B or P with B, Si, P or Ge), and their means are over the atoms. The mean bond length averages each kind of bond's median. The formation energy is from the elements' crystals and molecules, whose runs had their own cutoff and k-meshes, with no correction.", "check_against_measurements": {"summary": "Against measurements on amorphous metals, this method's mean error, and its root-mean-square error in a change, were: density 3% high and 9% (31 cases); Young's modulus 9% low and 17% (58 cases, and 2 with no value). Over amorphous materials of all sorts, they were 1% high and 2% for 50 bond lengths, and 1% high and 13% for 53 coordination numbers. No formation energy or thermal conductivity was compared. Magnetisations were compared almost only for alloys rich in Fe, Co and Ni. The spins start parallel, so a dilute alloy can keep a moment here and really be no ferromagnet, as Co₄₅Y₅₅ did, with 0.12 T. Moduli for which DFT relaxed the atoms under strain, as here, weren't compared with measurements. In those that were, a learned potential proposed how the atoms shift, which relaxes them less fully, and so gives stiffer values. So this record's method is probably further below measured moduli, on average, than that comparison shows.", "properties": {"density": {"bar": "missed, with an error in a change of 9%, against a bar of 5.5% and 80% for predicting no change", "least_change_taken_as_resolved": "10%"}, "Young's modulus": {"bar": "unchecked", "least_change_taken_as_resolved": "22%"}}}, "density_g_per_cm3": {"mean": 16.757, "standard_error": 0.025, "cells": 6}, "youngs_modulus_gpa": {"mean": 239.092, "standard_error": 15.194, "cells": 3}, "mean_coordination": {"mean": 11.907, "standard_error": 0.054, "cells": 6}, "mean_bond_length_angstrom": {"mean": 2.684, "standard_error": 0.003, "cells": 6}, "formation_energy_ev_per_atom": {"mean": 0.129, "standard_error": 0.004, "cells": 6}, "reuss_lower_bound_on_youngs_modulus_gpa": 191.04, "neighbours": {"B": {"B": {"number": 0.643, "median_distance_angstrom": 1.84}, "W": {"number": 7.857, "median_distance_angstrom": 2.373}}, "W": {"B": {"number": 3.056, "median_distance_angstrom": 2.373}, "W": {"number": 10.176, "median_distance_angstrom": 2.892}}}, "notes_on_the_results": {"remarks": ["Cell 1 gave no elastic constants. An atom moved by over 0.15 Å under a strain of 1%, which doesn't count as elastic.", "Cell 2 gave no elastic constants. An atom moved by over 0.15 Å under a strain of 1%, which doesn't count as elastic.", "Cell 4 gave no elastic constants. An atom moved by over 0.15 Å under a strain of 1%, which doesn't count as elastic."]}, "run_times": ["tight r²SCAN relaxation in our DFT code, 6 runs (100 atoms): 17 to 32 s each on 16 vCPUs (AMD EPYC, Intel Xeon).", "r²SCAN relaxations in our DFT code at a strain of each sign, 27 runs (100 atoms): 36 to 183 s each on 16 vCPUs (AMD EPYC, Intel Xeon)."]}